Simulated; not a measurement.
{"formula": "Ti4Sn2N", "space_group": "Pbam", "property": "orbital make-up of the electronic states", "method": {"name": "r²SCAN, with Löwdin's projections of the states", "program": "our DFT code", "known_error": "In our tests on 61 crystals, our DFT code and VASP agreed within 0.05 eV on a centre and 1 point on a share nine times in ten, but another choice of orbitals often changes a share by 10 to 60% of itself, and typically moves a centre by 0.1 eV, or by 0.3 for an early metal's d and 0.7 for a metal's p."}, "notes": ["Our DFT code projects the states on free atoms' orbitals, made orthogonal by Löwdin's method, and our own script averages over energy, so counts and shares are approximate.", "A shell's centre is the mean energy of the middle 80% of its filled states, over all its element's atoms, and its marks are the means around their 10% and 90% points. Its count includes its share of the bonds, so a formally empty shell has one too.", "What a shell has below the lowest energy that is counted, as in the 2s bands of N, O and F, is left out, so its count can be short.", "Energies are from the Fermi level, and states are counted down to −12 eV, or −17 for Sn 5s. A shell may have gaps between its marks, so its centre is a mean and needn't be a level. Weight in a distant band can pull a mark far out, and the centre too.", "Densities of states are of both spins, and are converged to about 5%, except beside narrow peaks and in dips. Those at the Fermi level are averaged over about 0.1 eV, so beside a steep edge they take in its tail.", "The rest of the states lies in shells that aren't named, such as most elements' outer s, or in no orbital, as between the atoms. Most metals' empty p shells aren't projected on, so their neighbours' counts and shares take in part of that weight.", "These states are calculated without spin–orbit coupling, which would split Sn 5p."], "values": {"filled_shells": {"Ti 3d": {"electrons_per_atom": 2.9, "centre_eV": -1.78, "lower_mark_eV": -5.5, "upper_mark_eV": -0.2}, "Sn 5s": {"electrons_per_atom": 1.4, "centre_eV": -8.02, "lower_mark_eV": -10.0, "upper_mark_eV": -4.2}, "Sn 5p": {"electrons_per_atom": 3.0, "centre_eV": -3.11, "lower_mark_eV": -6.4, "upper_mark_eV": -1.4}, "N 2p": {"electrons_per_atom": 4.1, "centre_eV": -5.54, "lower_mark_eV": -6.1, "upper_mark_eV": -4.4}}, "states_at_the_fermi_level_per_eV_per_atom": 0.84, "mean_states_per_eV_per_atom_in_ranges_from_the_fermi_level": {"−1.5 to 0 eV": 0.75, "−0.3 to 0 eV": 0.78, "0 to 0.3 eV": 0.66, "0 to 1.5 eV": 0.87}, "shares_at_the_fermi_level_percent": {"Ti 3d": 88, "Sn 5p": 5, "Sn 5s": 1, "N 2p": 1, "the rest": 6}, "states_at_the_fermi_level_per_eV_per_atom_of_its_element": {"Ti 3d": 1.29, "Sn 5s": 0.023, "Sn 5p": 0.14, "N 2p": 0.033}}, "structure": {"cell": {"a": 7.284, "b": 10.162, "c": 3.156}, "sites": [["Ti", "4g", 0.1635, 0.0701, 0], ["Ti", "4h", 0.1288, 0.8202, 0.5], ["Sn", "4g", 0.0577, 0.3604, 0], ["N", "2b", 0, 0, 0.5]], "relaxed_in": "r²SCAN", "starting_structure": "a calculated one from the Alexandria database"}, "ground_state": {"method": "r²SCAN", "program": "our DFT code", "energy_above_hull_meV_per_atom": 69, "magnetic_order": "none"}, "notes_on_the_results": {"notes": ["Within 1.5 eV of the Fermi level the density of states, per eV and atom and averaged over about 0.1 eV, is highest (1.12) at +1.15 eV. Within 1.5 eV of the Fermi level it is lowest (0.43) at −0.85 eV."]}, "run_times": {"this_property": ["Our DFT code, r²SCAN single point with density of states (14 atoms, 220 k-points, 1,323-point k-mesh for the density of states): 44 s on 16 vCPUs (Intel Xeon)."]}}